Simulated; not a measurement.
{"formula": "Y6GaSn2", "space_group": "P-62m", "property": "plasma frequency and Fermi velocity", "method": {"name": "r²SCAN", "program": "The DFT code and BoltzTraP2 26.3.1", "known_error": "In our tests on 28 metals, its plasma frequencies missed the measured ones by 13% in the median and were mostly too high, most of all in the magnets Fe and FeSn, at 1.7 and 2.6 times the measured."}, "notes": ["BoltzTraP2 interpolated the bands from 80 irreducible k-points. The sums over the Fermi surface are at 300 K, without spin–orbit coupling. The plasma frequency is Drude's, unscreened. All electrons are taken to have one mean free path λ, which isn't calculated. Correlations that make electrons heavier are left out.", "These are the figures of the magnetic order that is given, and can change much with that order.", "The remaining notes are on the crystal's structure and ground state.", "r²SCAN can give a metal moments that are too large, or that the real one lacks, and can choose the wrong order."], "values": {"plasma_frequency_eV": 2.03, "rms_fermi_velocity_1e5_m_per_s": 3.25, "resistivity_times_mean_free_path_1e-16_ohm_m2": 41.0, "lowest_plasma_frequency_eV": 1.42, "highest_plasma_frequency_eV": 2.89, "resistivity_times_mean_free_path_along_best_axis_1e-16_ohm_m2": 20.4, "resistivity_times_mean_free_path_along_worst_axis_1e-16_ohm_m2": 82.7, "spin_polarisation_of_current_percent": 69}, "structure": {"cell": {"a": 8.252, "c": 4.329}, "sites": [["Y", "3f", 0.4068, 0, 0], ["Y", "3g", 0.7542, 0, 0.5], ["Ga", "1a", 0, 0, 0], ["Sn", "2d", "1/3", "2/3", 0.5]], "relaxed_in": "r²SCAN", "starting_structure": "a calculated one from the Alexandria database"}, "ground_state": {"method": "r²SCAN", "program": "dft", "energy_above_hull_meV_per_atom": 0, "magnetic_order": "ferromagnetic"}, "notes_on_the_results": {"notes": ["The plasma frequency is 1.42 eV in the ab plane and 2.89 along c, with a root mean square of 2.03.", "The resistivity times λ is 82.7 × 10⁻¹⁶ Ω m² in the ab plane and 20.4 along c, with a harmonic mean of 41.0.", "The mean plasma frequency is 1.86 eV for the majority spin and 0.80 eV for the minority spin, which add in squares. In these sums the two spins have 0.40 and 0.02 states per eV and atom, with root-mean-square velocities of 3.07 and 5.46 × 10⁵ m/s. With one relaxation time, the current's spin polarisation is 69%, in favour of the majority spin."]}, "run_times": {"this_property": ["r²SCAN single point with band energies, 3 runs (9 atoms, 432 k-points, spin-polarised): from 19 s (bands at 42 k-points) to 40 s (bands at 320 k-points) on 16 vCPUs (AMD EPYC), summing to 83 s.", "BoltzTraP2, band interpolation and Boltzmann transport, 2 runs (9 atoms, 13 bands): 4 s (42 irreducible k-points) and 4 s (80 irreducible k-points) on 4 vCPUs (AMD EPYC).", "Together these used 23 vCPU-minutes."]}}